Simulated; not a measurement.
{"formula": "BAs", "space_group": "P6_3mc", "property": "relaxed structure and formation energy", "method": {"name": "r²SCAN", "program": "dft", "known_error": "On compounds other than oxides and halides in our tests, it missed measured formation enthalpies by 0.06 eV per atom and volumes by 1.6% on average. Its competing phases and elements may have used any of our builds. Put on one zero, their energies agreed within 0.13 meV per atom in nine of ten, but about one magnetic run in fifty ended in another state."}, "notes": ["A learned potential took the relaxation's first steps, and DFT finished it. No distortion of lower symmetry was looked for, except any that an order of spins or orbitals brings, so the crystal may be unstable against one.", "The hull is built from a list of measured and predicted phases of these elements, in the same method. Most of those were relaxed by a learned potential and then loosely by DFT, which in a few left the potential's cell as it was.", "The relaxed crystal is itself among the listed phases, one from the Materials Project.", "The gap in r²SCAN is typically 20 to 30% too narrow, by our tests."], "structure": {"cell": {"a": 3.366, "c": 5.574}, "sites": [["B", "2b", "1/3", "2/3", 0], ["As", "2b", "1/3", "2/3", 0.3742]], "relaxed_in": "r²SCAN", "before_relaxation": {"source": "a calculated one from the Alexandria database", "space_group": "P6_3mc", "cell": {"a": 3.391, "c": 5.61}, "sites": [["B", "2b", "1/3", "2/3", 0], ["As", "2b", "1/3", "2/3", 0.3744]]}}, "values": {"formation_energy_eV_per_atom": -0.092, "energy_above_hull_meV_per_atom": 30, "cohesive_energy_eV_per_atom": 4.62, "band_gap_eV": 1.33, "gap_is_direct": false, "least_direct_gap_eV": 2.43, "density_g_per_cm3": 5.21, "volume_Å3_per_atom": 13.67, "magnetic_order": "none", "dimensions_of_bonding": 3, "is_polar": true, "nearest_neighbours_Å": {"B–As": 2.07}, "neighbours": {"B": "4 As (3 at 2.07 and 1 at 2.09 Å)", "As": "4 B (3 at 2.07 and 1 at 2.09 Å)"}, "lowest_mixture_of_other_formulas": [{"formula": "B6As", "space_group": "R-3m", "share_of_atoms": 0.583, "formation_energy_eV_per_atom": -0.21, "structure_is_from": "the Materials Project"}, {"formula": "As", "share_of_atoms": 0.417}], "energy_above_that_mixture_meV_per_atom": 30}, "measured": ["Measured on BAs (cubic (zinc blende), F-43m): band gap 1.82 eV (single crystal, 300 K, UV-visible absorption).", "Measured on BAs (zincblende, F-43m): band gap 1.82 eV.", "Measured on BAs (zincblende, F-43m): band gap 1.83 eV (single crystal, UV-Vis transmission).", "Measured on BAs (zincblende, F-43m): density 5.22 g/cm³ (300 K).", "Measured on BAs (F-43m): density 5.22 g/cm³.", "Measured on BAs (F-43m): smallest direct gap 4.12 eV (298 K, ellipsometry).", "Measured on BAs (zinc blende, F-43m): smallest direct gap 4.12 eV (300 K, spectroscopic ellipsometry).", "Measured on BAs (F-43m): volume 13.63 Å³/atom (diffraction)."], "notes_on_the_results": {"notes": ["Through its 4 As, B shares corners with 12 B (B–As–B 109 to 110°).", "The formation energy is relative to α-rhombohedral B and black As (not its usual form).", "Another structure of this formula, a measured one (COD 9008833) in space group F-43m, lies 12 meV per atom below the crystal. That structure has a formation energy of −0.104 eV per atom and 13.7 Å³ per atom, and is listed with 2 atoms in its primitive cell. On its own mesh of k-points, that structure's gap is 1.4 eV in r²SCAN.", "No moments survive from a start with parallel spins.", "The band gap is indirect, from Γ to M. The least direct gap lies at Γ."]}, "run_times": {"relaxation_and_ground_state": ["The learned potential PET-MAD, first guess at the structure, which DFT may not use (4 atoms): 14 s on 4 vCPUs (AMD EPYC).", "r²SCAN single point, 2 runs (4 atoms): 4 s (847 k-points) and 6 s (196 k-points, spin-polarised) on 4 vCPUs (AMD EPYC).", "r²SCAN relaxation (4 atoms, 196 k-points, 5 steps): 5 s on 4 vCPUs (AMD EPYC).", "r²SCAN single point with band energies, 2 runs (4 atoms, 196 k-points): 4 s (bands at 96 k-points) and 5 s (bands at 8 k-points) on 4 vCPUs (AMD EPYC).", "Together these used 2.5 vCPU-minutes."]}}